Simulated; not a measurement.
{"material": "amorphous Sc₀.₉Ti₀.₁O₁.₅₅ on 4H-SiC", "family": "amorphous insulators on GaN and silicon carbide", "design": {"channel": "4H-SiC", "host": "Sc", "guest": "Ti", "share": 0.1, "nitrogen": 0}, "what": "one periodic stack of partly crystallised Sc₀.₉Ti₀.₁O₁.₅₅ and 4H-SiC(0001), with two interfaces", "formula": "Sc36Ti4C120H24O74Si120", "method": "Quenched from the melt with the learned potential PET-MAD, and partly relaxed in r²SCAN with the channel's inner planes held. The barriers use this stack's line-up, HSE06 edges for the channel, and dielectric-dependent PBE0 edges for the vibrating glass. The channel is two mirrored halves, whose backs are capped with hydrogen and face each other across a gap.", "check_against_measurements": {"summary": "Barriers for holes were compared with 18 photoemission values from three groups, mostly of simple oxides on GaN. A change of insulator within one group's values was 0.63 eV off, against 1.03 eV for predicting no change, but among the metal oxides alone it was hardly better than predicting no change. Barriers for electrons failed the same check (1.6 eV off, no better than no change), and oxynitrides, the interface's own dipole and the other properties are unchecked.", "properties": {"barrier for holes": {"bar": "missed, with an error in a change of 0.63 eV, where 0.5 was allowed and predicting no change gives 1.03", "least_change_taken_as_resolved": "0.65 eV"}}, "failed": {"barrier for electrons": "an error in a change of 1.63 eV, against a bar of 0.50 and 1.60 for predicting no change"}}, "known_limit": "Against 12 measured cases on GaN and SiC, ten of this method's conduction edges were within about 0.8 eV, as often high as low. MgO's was about 3 eV too low, and that of an oxide of Al and Ti 1.5 eV too high. So a change in the barrier for electrons between insulators was no better than predicting none.", "caveats": ["By our own rule, a cell is partly crystallised if its cations' strongest Bragg peak is over half a perfect crystal's. Glassy ones have 0.15 to 0.4 of it, and some lie between.", "The hybrid's gaps of these glasses can miss those of real films by about 2 eV either way. Silica's is 9.9 eV against a measured 8.9 (Afanas'ev and Stesmans, 2000), and MgO's barriers on GaN are 2.3 eV for holes and 0.1 for electrons, against a measured 1.2 and 2.8 (Supardan and colleagues, 2019)."], "quench_ps": 13.8, "partly_crystallised": true, "strongest_bragg_peak_of_the_cations": 0.547, "barriers_ev": {"electrons": 0.484, "holes": 2.252}, "r2scan_gap_at_one_k_point_ev": 2.364, "largest_force_left_ev_angstrom": 0.083, "structure_from_learned_potential": {"lattice_angstrom": [[9.228, 5.328, 0.0], [-9.228, 5.328, 0.0], [0.0, 0.0, 43.42]], "sites_fractional": [["Si", 0.9994, 0.5007, 0.6323], ["Si", 0.1658, 0.8343, 0.6306], ["Si", 0.9993, 0.9969, 0.6305], ["Si", 0.1601, 0.3278, 0.6325], ["Si", 0.3313, 0.665, 0.6307], ["Si", 0.334, 0.1713, 0.6304], ["Si", 0.4999, 0.4998, 0.6304], ["Si", 0.6612, 0.8304, 0.6317], ["Si", 0.4974, 0.0026, 0.6298], ["Si", 0.665, 0.3353, 0.6324], ["Si", 0.8351, 0.6682, 0.6323], ["Si", 0.8281, 0.1619, 0.6321], ["C", 0.1656, 0.6666, 0.6169], ["C", 0.3308, 0.0016, 0.6162], ["C", 0.1647, 0.1655, 0.6165], ["C", 0.3299, 0.497, 0.6173], ["C", 0.497, 0.8334, 0.6165], ["C", 0.501, 0.3349, 0.616], ["C", 0.6675, 0.6675, 0.6173], ["C", 0.8307, 0.997, 0.6172], ["C", 0.666, 0.1686, 0.6171], ["C", 0.833, 0.5007, 0.6176], ["C", 0.9993, 0.8319, 0.6164], ["C", 0.9956, 0.3317, 0.6178], ["Si", 0.1663, 0.6665, 0.5733], ["Si", 0.3327, 0.0002, 0.5729], ["Si", 0.1662, 0.1666, 0.5732], ["Si", 0.3323, 0.4991, 0.5735], ["Si", 0.4995, 0.8332, 0.5731], ["Si", 0.5005, 0.3337, 0.573], ["Si", 0.6673, 0.667, 0.5735], ["Si", 0.8328, 0.9995, 0.5735], ["Si", 0.667, 0.1676, 0.5734], ["Si", 0.8332, 0.5, 0.5737], ["Si", 0.9997, 0.8329, 0.573], ["Si", 0.9989, 0.333, 0.5738], ["C", 0.1667, 0.5, 0.5588], ["C", 0.3333, 0.8333, 0.5588], ["C", 0.1667, 1.0, 0.5588], ["C", 0.3333, 0.3333, 0.5588], ["C", 0.5, 0.6667, 0.5588], ["C", 0.5, 0.1667, 0.5588], ["C", 0.6667, 0.5, 0.5588], ["C", 0.8333, 0.8333, 0.5588], ["C", 0.6667, 1.0, 0.5588], ["C", 0.8333, 0.3333, 0.5588], ["C", 0.0, 0.6667, 0.5588], ["C", 0.0, 0.1667, 0.5588], ["Si", 0.1667, 0.5, 0.5152], ["Si", 0.3333, 0.8333, 0.5152], ["Si", 0.1667, 1.0, 0.5152], ["Si", 0.3333, 0.3333, 0.5152], ["Si", 0.5, 0.6667, 0.5152], ["Si", 0.5, 0.1667, 0.5152], ["Si", 0.6667, 0.5, 0.5152], ["Si", 0.8333, 0.8333, 0.5152], ["Si", 0.6667, 1.0, 0.5152], ["Si", 0.8333, 0.3333, 0.5152], ["Si", 0.0, 0.6667, 0.5152], ["Si", 0.0, 0.1667, 0.5152], ["C", 0.1667, 0.6667, 0.5006], ["C", 0.3333, 0.0, 0.5006], ["C", 0.1667, 0.1667, 0.5006], ["C", 0.3333, 0.5, 0.5006], ["C", 0.5, 0.8333, 0.5006], ["C", 0.5, 0.3333, 0.5006], ["C", 0.6667, 0.6667, 0.5006], ["C", 0.8333, 0.0, 0.5006], ["C", 0.6667, 0.1667, 0.5006], ["C", 0.8333, 0.5, 0.5006], ["C", 0.0, 0.8333, 0.5006], ["C", 0.0, 0.3333, 0.5006], ["Si", 0.1667, 0.6667, 0.4572], ["Si", 0.3333, 0.0, 0.4572], ["Si", 0.1667, 0.1667, 0.4572], ["Si", 0.3333, 0.5, 0.4572], ["Si", 0.5, 0.8333, 0.4572], ["Si", 0.5, 0.3333, 0.4572], ["Si", 0.6667, 0.6667, 0.4572], ["Si", 0.8333, 0.0, 0.4572], ["Si", 0.6667, 0.1667, 0.4572], ["Si", 0.8333, 0.5, 0.4572], ["Si", 0.0, 0.8333, 0.4572], ["Si", 0.0, 0.3333, 0.4572], ["C", 1.0, 0.5, 0.4428], ["C", 0.1667, 0.8333, 0.4428], ["C", 0.0, 0.0, 0.4428], ["C", 0.1667, 0.3333, 0.4428], ["C", 0.3333, 0.6667, 0.4428], ["C", 0.3333, 0.1667, 0.4428], ["C", 0.5, 0.5, 0.4428], ["C", 0.6667, 0.8333, 0.4428], ["C", 0.5, 1.0, 0.4428], ["C", 0.6667, 0.3333, 0.4428], ["C", 0.8333, 0.6667, 0.4428], ["C", 0.8333, 0.1667, 0.4428], ["Si", 1.0, 0.5, 0.3992], ["Si", 0.1667, 0.8333, 0.3992], ["Si", 0.0, 0.0, 0.3992], ["Si", 0.1667, 0.3333, 0.3992], ["Si", 0.3333, 0.6667, 0.3992], ["Si", 0.3333, 0.1667, 0.3992], ["Si", 0.5, 0.5, 0.3992], ["Si", 0.6667, 0.8333, 0.3992], ["Si", 0.5, 1.0, 0.3992], ["Si", 0.6667, 0.3333, 0.3992], ["Si", 0.8333, 0.6667, 0.3992], ["Si", 0.8333, 0.1667, 0.3992], ["C", 0.1667, 0.6667, 0.3847], ["C", 0.3333, 0.0, 0.3847], ["C", 0.1667, 0.1667, 0.3847], ["C", 0.3333, 0.5, 0.3847], ["C", 0.5, 0.8333, 0.3847], ["C", 0.5, 0.3333, 0.3847], ["C", 0.6667, 0.6667, 0.3847], ["C", 0.8333, 0.0, 0.3847], ["C", 0.6667, 0.1667, 0.3847], ["C", 0.8333, 0.5, 0.3847], ["C", 0.0, 0.8333, 0.3847], ["C", 0.0, 0.3333, 0.3847], ["H", 0.1667, 0.6667, 0.36], ["H", 0.3333, 0.0, 0.36], ["H", 0.1667, 0.1667, 0.36], ["H", 0.3333, 0.5, 0.36], ["H", 0.5, 0.8333, 0.36], ["H", 0.5, 0.3333, 0.36], ["H", 0.6667, 0.6667, 0.36], ["H", 0.8333, 0.0, 0.36], ["H", 0.6667, 0.1667, 0.36], ["H", 0.8333, 0.5, 0.36], ["H", 0.0, 0.8333, 0.36], ["H", 0.0, 0.3333, 0.36], ["Si", 0.0021, 0.5033, 0.9976], ["Si", 0.1665, 0.8351, 0.0014], ["Si", 0.9998, 0.999, 0.9992], ["Si", 0.1676, 0.3346, 0.9989], ["Si", 0.3322, 0.6684, 0.0019], ["Si", 0.3333, 0.1674, 0.9988], ["Si", 0.5011, 0.5048, 0.9998], ["Si", 0.6659, 0.8388, 0.0009], ["Si", 0.499, 0.0018, 0.0005], ["Si", 0.6663, 0.3364, 0.9995], ["Si", 0.8304, 0.6691, 0.9997], ["Si", 0.8332, 0.1721, 0.9987], ["C", 0.1644, 0.6675, 0.0149], ["C", 0.3334, 0.0027, 0.0146], ["C", 0.1667, 0.1666, 0.0136], ["C", 0.3332, 0.5008, 0.0145], ["C", 0.4991, 0.8361, 0.0153], ["C", 0.4988, 0.3351, 0.0137], ["C", 0.6661, 0.6707, 0.0147], ["C", 0.8354, 0.0048, 0.0136], ["C", 0.6661, 0.1694, 0.0142], ["C", 0.8344, 0.5027, 0.0132], ["C", 0.9983, 0.8335, 0.0147], ["C", 0.001, 0.3367, 0.0132], ["Si", 0.1655, 0.6662, 0.0581], ["Si", 0.3335, 0.0009, 0.058], ["Si", 0.1667, 0.1666, 0.0575], ["Si", 0.3332, 0.4997, 0.0579], ["Si", 0.5, 0.8339, 0.0584], ["Si", 0.4995, 0.3333, 0.0575], ["Si", 0.6666, 0.6673, 0.058], ["Si", 0.8342, 0.0013, 0.0576], ["Si", 0.6668, 0.1673, 0.0577], ["Si", 0.8339, 0.5004, 0.0573], ["Si", 0.9994, 0.8333, 0.058], ["Si", 0.0001, 0.3341, 0.0572], ["C", 0.1667, 0.5, 0.0724], ["C", 0.3333, 0.8333, 0.0724], ["C", 0.1667, 1.0, 0.0724], ["C", 0.3333, 0.3333, 0.0724], ["C", 0.5, 0.6667, 0.0724], ["C", 0.5, 0.1667, 0.0724], ["C", 0.6667, 0.5, 0.0724], ["C", 0.8333, 0.8333, 0.0724], ["C", 0.6667, 1.0, 0.0724], ["C", 0.8333, 0.3333, 0.0724], ["C", 0.0, 0.6667, 0.0724], ["C", 0.0, 0.1667, 0.0724], ["Si", 0.1667, 0.5, 0.116], ["Si", 0.3333, 0.8333, 0.116], ["Si", 0.1667, 1.0, 0.116], ["Si", 0.3333, 0.3333, 0.116], ["Si", 0.5, 0.6667, 0.116], ["Si", 0.5, 0.1667, 0.116], ["Si", 0.6667, 0.5, 0.116], ["Si", 0.8333, 0.8333, 0.116], ["Si", 0.6667, 1.0, 0.116], ["Si", 0.8333, 0.3333, 0.116], ["Si", 0.0, 0.6667, 0.116], ["Si", 0.0, 0.1667, 0.116], ["C", 0.1667, 0.6667, 0.1305], ["C", 0.3333, 0.0, 0.1305], ["C", 0.1667, 0.1667, 0.1305], ["C", 0.3333, 0.5, 0.1305], ["C", 0.5, 0.8333, 0.1305], ["C", 0.5, 0.3333, 0.1305], ["C", 0.6667, 0.6667, 0.1305], ["C", 0.8333, 0.0, 0.1305], ["C", 0.6667, 0.1667, 0.1305], ["C", 0.8333, 0.5, 0.1305], ["C", 0.0, 0.8333, 0.1305], ["C", 0.0, 0.3333, 0.1305], ["Si", 0.1667, 0.6667, 0.174], ["Si", 0.3333, 0.0, 0.174], ["Si", 0.1667, 0.1667, 0.174], ["Si", 0.3333, 0.5, 0.174], ["Si", 0.5, 0.8333, 0.174], ["Si", 0.5, 0.3333, 0.174], ["Si", 0.6667, 0.6667, 0.174], ["Si", 0.8333, 0.0, 0.174], ["Si", 0.6667, 0.1667, 0.174], ["Si", 0.8333, 0.5, 0.174], ["Si", 0.0, 0.8333, 0.174], ["Si", 0.0, 0.3333, 0.174], ["C", 1.0, 0.5, 0.1883], ["C", 0.1667, 0.8333, 0.1883], ["C", 0.0, 0.0, 0.1883], ["C", 0.1667, 0.3333, 0.1883], ["C", 0.3333, 0.6667, 0.1883], ["C", 0.3333, 0.1667, 0.1883], ["C", 0.5, 0.5, 0.1883], ["C", 0.6667, 0.8333, 0.1883], ["C", 0.5, 1.0, 0.1883], ["C", 0.6667, 0.3333, 0.1883], ["C", 0.8333, 0.6667, 0.1883], ["C", 0.8333, 0.1667, 0.1883], ["Si", 1.0, 0.5, 0.232], ["Si", 0.1667, 0.8333, 0.232], ["Si", 0.0, 0.0, 0.232], ["Si", 0.1667, 0.3333, 0.232], ["Si", 0.3333, 0.6667, 0.232], ["Si", 0.3333, 0.1667, 0.232], ["Si", 0.5, 0.5, 0.232], ["Si", 0.6667, 0.8333, 0.232], ["Si", 0.5, 1.0, 0.232], ["Si", 0.6667, 0.3333, 0.232], ["Si", 0.8333, 0.6667, 0.232], ["Si", 0.8333, 0.1667, 0.232], ["C", 0.1667, 0.6667, 0.2465], ["C", 0.3333, 0.0, 0.2465], ["C", 0.1667, 0.1667, 0.2465], ["C", 0.3333, 0.5, 0.2465], ["C", 0.5, 0.8333, 0.2465], ["C", 0.5, 0.3333, 0.2465], ["C", 0.6667, 0.6667, 0.2465], ["C", 0.8333, 0.0, 0.2465], ["C", 0.6667, 0.1667, 0.2465], ["C", 0.8333, 0.5, 0.2465], ["C", 0.0, 0.8333, 0.2465], ["C", 0.0, 0.3333, 0.2465], ["H", 0.1667, 0.6667, 0.2711], ["H", 0.3333, 0.0, 0.2711], ["H", 0.1667, 0.1667, 0.2711], ["H", 0.3333, 0.5, 0.2711], ["H", 0.5, 0.8333, 0.2711], ["H", 0.5, 0.3333, 0.2711], ["H", 0.6667, 0.6667, 0.2711], ["H", 0.8333, 0.0, 0.2711], ["H", 0.6667, 0.1667, 0.2711], ["H", 0.8333, 0.5, 0.2711], ["H", 0.0, 0.8333, 0.2711], ["H", 0.0, 0.3333, 0.2711], ["O", 0.327, 0.6588, 0.669], ["O", 0.8417, 0.7723, 0.9056], ["O", 0.8146, 0.1364, 0.67], ["O", 0.5481, 0.7855, 0.7279], ["O", 0.8853, 0.5623, 0.7927], ["Sc", 0.2267, 0.4082, 0.7544], ["O", 0.8576, 0.0525, 0.7824], ["Sc", 0.531, 0.1838, 0.8083], ["O", 0.6654, 0.3433, 0.9615], ["O", 0.671, 0.8795, 0.9034], ["O", 0.4953, 0.013, 0.6674], ["O", 0.1364, 0.303, 0.6694], ["O", 0.0058, 0.6802, 0.7212], ["Ti", 0.0799, 0.6575, 0.8722], ["O", 0.3476, 0.1848, 0.6678], ["O", 0.3927, 0.0042, 0.782], ["Sc", 0.8309, 0.8955, 0.8729], ["Sc", 0.6085, 0.9602, 0.6963], ["Sc", 0.6574, 0.706, 0.9319], ["O", 0.2199, 0.5942, 0.7361], ["O", 0.6352, 0.8191, 0.6693], ["O", 0.1851, 0.298, 0.8458], ["O", 0.0068, 0.9903, 0.961], ["Sc", 0.6964, 0.5071, 0.768], ["O", 0.0505, 0.7723, 0.8466], ["Sc", 0.1847, 0.1075, 0.8689], ["O", 0.9051, 0.549, 0.895], ["Ti", 0.2276, 0.5926, 0.9289], ["Sc", 0.874, 0.3793, 0.8181], ["O", 0.7297, 0.7054, 0.7824], ["Sc", 0.3942, 0.8075, 0.7591], ["O", 0.1858, 0.7296, 0.9114], ["O", 0.6647, 0.3481, 0.6702], ["O", 0.1465, 0.9775, 0.7201], ["O", 0.3992, 0.6577, 0.9084], ["O", 0.8249, 0.6795, 0.9619], ["Ti", 0.862, 0.2338, 0.7537], ["Sc", 0.4846, 0.3491, 0.7015], ["O", 0.0307, 0.2568, 0.7342], ["O", 0.3554, 0.5136, 0.7937], ["O", 0.1047, 0.8968, 0.7878], ["Sc", 0.042, 0.5801, 0.7615], ["O", 0.2771, 0.7637, 0.8523], ["Sc", 0.3255, 0.9556, 0.9313], ["Sc", 0.2372, 0.5771, 0.8222], ["O", 0.3622, 0.8718, 0.7176], ["O", 0.3147, 0.2743, 0.9027], ["O", 0.5639, 0.8413, 0.7875], ["O", 0.7421, 0.0748, 0.7307], ["Sc", 0.4822, 0.8253, 0.8736], ["O", 0.4961, 0.9979, 0.9026], ["O", 0.8667, 0.3966, 0.7376], ["Sc", 0.3322, 0.0223, 0.6955], ["Sc", 0.1452, 0.1669, 0.934], ["Sc", 0.9226, 0.7769, 0.8118], ["O", 0.6627, 0.8703, 0.8447], ["O", 0.4953, 0.9988, 0.9625], ["Sc", 0.6662, 0.016, 0.9346], ["O", 0.3776, 0.4421, 0.7234], ["O", 0.1716, 0.3283, 0.9615], ["O", 0.0466, 0.4915, 0.8487], ["Sc", 0.2531, 0.8923, 0.8187], ["O", 0.1489, 0.431, 0.9034], ["O", 0.0058, 0.5038, 0.9593], ["O", 0.9991, 0.9875, 0.6686], ["O", 0.3228, 0.6673, 0.9648], ["O", 0.2231, 0.7103, 0.7908], ["O", 0.0359, 0.3972, 0.7858], ["O", 0.4157, 0.1743, 0.7278], ["O", 0.5646, 0.5311, 0.9038], ["Sc", 0.7277, 0.8705, 0.7557], ["O", 0.0097, 0.1075, 0.8942], ["Sc", 0.9978, 0.2767, 0.8766], ["O", 0.5027, 0.5024, 0.6679], ["O", 0.0065, 0.5149, 0.6703], ["Sc", 0.2503, 0.0671, 0.7607], ["Sc", 0.4977, 0.3516, 0.9335], ["O", 0.9932, 0.9895, 0.8378], ["Sc", 0.691, 0.0211, 0.8136], ["O", 0.5224, 0.3479, 0.7875], ["Sc", 0.3591, 0.3379, 0.8143], ["Sc", 0.9985, 0.8126, 0.9344], ["Sc", 0.9839, 0.1479, 0.6944], ["Sc", 0.0268, 0.1556, 0.8108], ["O", 0.1726, 0.984, 0.9085], ["O", 0.8777, 0.1938, 0.8369], ["O", 0.6266, 0.3262, 0.9033], ["Sc", 0.1829, 0.6816, 0.6971], ["O", 0.2005, 0.2175, 0.7801], ["O", 0.5138, 0.5143, 0.9621], ["O", 0.8062, 0.219, 0.9011], ["O", 0.5048, 0.4598, 0.846], ["O", 0.8654, 0.8852, 0.7213], ["Ti", 0.9801, 0.8411, 0.701], ["Sc", 0.6302, 0.1792, 0.8759], ["Sc", 0.46, 0.6219, 0.6976], ["O", 0.8204, 0.1769, 0.9612], ["O", 0.8526, 0.6774, 0.6704], ["Sc", 0.3704, 0.4745, 0.8821], ["O", 0.3261, 0.1248, 0.8334], ["O", 0.3358, 0.1661, 0.9598], ["Sc", 0.5804, 0.6732, 0.8212], ["O", 0.7252, 0.2156, 0.7884], ["O", 0.1683, 0.8389, 0.6689], ["O", 0.1685, 0.8414, 0.9638], ["O", 0.5386, 0.0374, 0.8392], ["O", 0.695, 0.3409, 0.8425], ["Sc", 0.6929, 0.5086, 0.8712], ["O", 0.7627, 0.6957, 0.8451], ["Sc", 0.8281, 0.3842, 0.93], ["O", 0.4097, 0.6317, 0.8492], ["O", 0.6619, 0.8513, 0.9633], ["O", 0.6723, 0.4965, 0.7235], ["Sc", 0.831, 0.4947, 0.6981]]}, "structure_after_r2scan": {"lattice_angstrom": [[9.228, 5.328, 0.0], [-9.228, 5.328, 0.0], [0.0, 0.0, 43.42]], "sites_fractional": [["Si", 0.0006, 0.4968, 0.6317], ["Si", 0.1654, 0.8299, 0.6307], ["Si", 0.9982, 0.9928, 0.6311], ["Si", 0.1629, 0.3267, 0.6319], ["Si", 0.3329, 0.6624, 0.6306], ["Si", 0.3344, 0.1679, 0.6306], ["Si", 0.5009, 0.4967, 0.6304], ["Si", 0.6634, 0.8271, 0.6309], ["Si", 0.4983, 0.9981, 0.6306], ["Si", 0.6654, 0.3314, 0.6318], ["Si", 0.8356, 0.6629, 0.632], ["Si", 0.8306, 0.1602, 0.6313], ["C", 0.1668, 0.6638, 0.6169], ["C", 0.332, 0.9982, 0.6169], ["C", 0.1647, 0.162, 0.6169], ["C", 0.3317, 0.4952, 0.6171], ["C", 0.4984, 0.8308, 0.6165], ["C", 0.5009, 0.3318, 0.6161], ["C", 0.6685, 0.6638, 0.6171], ["C", 0.8318, 0.9947, 0.6169], ["C", 0.666, 0.1646, 0.6173], ["C", 0.8335, 0.4966, 0.6172], ["C", 0.9995, 0.8291, 0.6166], ["C", 0.9976, 0.3292, 0.6173], ["Si", 0.1666, 0.6661, 0.5732], ["Si", 0.3329, 0.9996, 0.5732], ["Si", 0.1661, 0.1658, 0.5734], ["Si", 0.3326, 0.4988, 0.5734], ["Si", 0.4996, 0.8329, 0.5731], ["Si", 0.5004, 0.3332, 0.573], ["Si", 0.6674, 0.6663, 0.5734], ["Si", 0.8331, 0.999, 0.5733], ["Si", 0.6668, 0.1667, 0.5734], ["Si", 0.8332, 0.4993, 0.5736], ["Si", 0.9997, 0.8326, 0.5732], ["Si", 0.9993, 0.3325, 0.5736], ["C", 0.1667, 0.5, 0.5588], ["C", 0.3333, 0.8333, 0.5588], ["C", 0.1667, 1.0, 0.5588], ["C", 0.3333, 0.3333, 0.5588], ["C", 0.5, 0.6667, 0.5588], ["C", 0.5, 0.1667, 0.5588], ["C", 0.6667, 0.5, 0.5588], ["C", 0.8333, 0.8333, 0.5588], ["C", 0.6667, 1.0, 0.5588], ["C", 0.8333, 0.3333, 0.5588], ["C", 0.0, 0.6667, 0.5588], ["C", 0.0, 0.1667, 0.5588], ["Si", 0.1667, 0.5, 0.5152], ["Si", 0.3333, 0.8333, 0.5152], ["Si", 0.1667, 1.0, 0.5152], ["Si", 0.3333, 0.3333, 0.5152], ["Si", 0.5, 0.6667, 0.5152], ["Si", 0.5, 0.1667, 0.5152], ["Si", 0.6667, 0.5, 0.5152], ["Si", 0.8333, 0.8333, 0.5152], ["Si", 0.6667, 1.0, 0.5152], ["Si", 0.8333, 0.3333, 0.5152], ["Si", 0.0, 0.6667, 0.5152], ["Si", 0.0, 0.1667, 0.5152], ["C", 0.1667, 0.6667, 0.5006], ["C", 0.3333, 0.0, 0.5006], ["C", 0.1667, 0.1667, 0.5006], ["C", 0.3333, 0.5, 0.5006], ["C", 0.5, 0.8333, 0.5006], ["C", 0.5, 0.3333, 0.5006], ["C", 0.6667, 0.6667, 0.5006], ["C", 0.8333, 0.0, 0.5006], ["C", 0.6667, 0.1667, 0.5006], ["C", 0.8333, 0.5, 0.5006], ["C", 0.0, 0.8333, 0.5006], ["C", 0.0, 0.3333, 0.5006], ["Si", 0.1667, 0.6667, 0.4572], ["Si", 0.3333, 0.0, 0.4572], ["Si", 0.1667, 0.1667, 0.4572], ["Si", 0.3333, 0.5, 0.4572], ["Si", 0.5, 0.8333, 0.4572], ["Si", 0.5, 0.3333, 0.4572], ["Si", 0.6667, 0.6667, 0.4572], ["Si", 0.8333, 0.0, 0.4572], ["Si", 0.6667, 0.1667, 0.4572], ["Si", 0.8333, 0.5, 0.4572], ["Si", 0.0, 0.8333, 0.4572], ["Si", 0.0, 0.3333, 0.4572], ["C", 1.0, 0.5, 0.4428], ["C", 0.1667, 0.8333, 0.4428], ["C", 0.0, 0.0, 0.4428], ["C", 0.1667, 0.3333, 0.4428], ["C", 0.3333, 0.6667, 0.4428], ["C", 0.3333, 0.1667, 0.4428], ["C", 0.5, 0.5, 0.4428], ["C", 0.6667, 0.8333, 0.4428], ["C", 0.5, 1.0, 0.4428], ["C", 0.6667, 0.3333, 0.4428], ["C", 0.8333, 0.6667, 0.4428], ["C", 0.8333, 0.1667, 0.4428], ["Si", 1.0, 0.5, 0.3992], ["Si", 0.1667, 0.8333, 0.3992], ["Si", 0.0, 0.0, 0.3992], ["Si", 0.1667, 0.3333, 0.3992], ["Si", 0.3333, 0.6667, 0.3992], ["Si", 0.3333, 0.1667, 0.3992], ["Si", 0.5, 0.5, 0.3992], ["Si", 0.6667, 0.8333, 0.3992], ["Si", 0.5, 1.0, 0.3992], ["Si", 0.6667, 0.3333, 0.3992], ["Si", 0.8333, 0.6667, 0.3992], ["Si", 0.8333, 0.1667, 0.3992], ["C", 0.1667, 0.6667, 0.3847], ["C", 0.3333, 0.0, 0.3847], ["C", 0.1667, 0.1667, 0.3847], ["C", 0.3333, 0.5, 0.3847], ["C", 0.5, 0.8333, 0.3847], ["C", 0.5, 0.3333, 0.3847], ["C", 0.6667, 0.6667, 0.3847], ["C", 0.8333, 0.0, 0.3847], ["C", 0.6667, 0.1667, 0.3847], ["C", 0.8333, 0.5, 0.3847], ["C", 0.0, 0.8333, 0.3847], ["C", 0.0, 0.3333, 0.3847], ["H", 0.1667, 0.6667, 0.36], ["H", 0.3333, 0.0, 0.36], ["H", 0.1667, 0.1667, 0.36], ["H", 0.3333, 0.5, 0.36], ["H", 0.5, 0.8333, 0.36], ["H", 0.5, 0.3333, 0.36], ["H", 0.6667, 0.6667, 0.36], ["H", 0.8333, 0.0, 0.36], ["H", 0.6667, 0.1667, 0.36], ["H", 0.8333, 0.5, 0.36], ["H", 0.0, 0.8333, 0.36], ["H", 0.0, 0.3333, 0.36], ["Si", 1.0, 0.5011, 0.9983], ["Si", 0.1658, 0.8341, 0.001], ["Si", 0.0023, 0.0043, 0.9995], ["Si", 0.1699, 0.3414, 0.0003], ["Si", 0.3336, 0.6714, 0.0016], ["Si", 0.3328, 0.1707, 0.9996], ["Si", 0.5031, 0.5031, 0.9999], ["Si", 0.6657, 0.8357, 0.0008], ["Si", 0.4993, 0.0015, 0.9996], ["Si", 0.6683, 0.3366, 0.0005], ["Si", 0.8322, 0.6711, 0.0], ["Si", 0.8322, 0.1702, 0.999], ["C", 0.1646, 0.6672, 0.0147], ["C", 0.3332, 0.003, 0.0138], ["C", 0.1672, 0.1715, 0.014], ["C", 0.3366, 0.5048, 0.0145], ["C", 0.5005, 0.8369, 0.0151], ["C", 0.5005, 0.3351, 0.0144], ["C", 0.6665, 0.6697, 0.0149], ["C", 0.8346, 0.0036, 0.0134], ["C", 0.6661, 0.1684, 0.0143], ["C", 0.835, 0.5041, 0.0137], ["C", 0.0003, 0.8369, 0.0144], ["C", 0.9999, 0.3354, 0.0138], ["Si", 0.1655, 0.6661, 0.058], ["Si", 0.3336, 0.0008, 0.0577], ["Si", 0.1665, 0.1674, 0.0577], ["Si", 0.3341, 0.5008, 0.058], ["Si", 0.5001, 0.8339, 0.0582], ["Si", 0.5, 0.3334, 0.0578], ["Si", 0.6664, 0.6669, 0.0581], ["Si", 0.8339, 0.0009, 0.0575], ["Si", 0.6664, 0.1667, 0.0577], ["Si", 0.834, 0.5008, 0.0575], ["Si", 0.9998, 0.8339, 0.0579], ["Si", 0.9996, 0.3335, 0.0575], ["C", 0.1667, 0.5, 0.0724], ["C", 0.3333, 0.8333, 0.0724], ["C", 0.1667, 1.0, 0.0724], ["C", 0.3333, 0.3333, 0.0724], ["C", 0.5, 0.6667, 0.0724], ["C", 0.5, 0.1667, 0.0724], ["C", 0.6667, 0.5, 0.0724], ["C", 0.8333, 0.8333, 0.0724], ["C", 0.6667, 1.0, 0.0724], ["C", 0.8333, 0.3333, 0.0724], ["C", 0.0, 0.6667, 0.0724], ["C", 0.0, 0.1667, 0.0724], ["Si", 0.1667, 0.5, 0.116], ["Si", 0.3333, 0.8333, 0.116], ["Si", 0.1667, 1.0, 0.116], ["Si", 0.3333, 0.3333, 0.116], ["Si", 0.5, 0.6667, 0.116], ["Si", 0.5, 0.1667, 0.116], ["Si", 0.6667, 0.5, 0.116], ["Si", 0.8333, 0.8333, 0.116], ["Si", 0.6667, 1.0, 0.116], ["Si", 0.8333, 0.3333, 0.116], ["Si", 0.0, 0.6667, 0.116], ["Si", 0.0, 0.1667, 0.116], ["C", 0.1667, 0.6667, 0.1305], ["C", 0.3333, 0.0, 0.1305], ["C", 0.1667, 0.1667, 0.1305], ["C", 0.3333, 0.5, 0.1305], ["C", 0.5, 0.8333, 0.1305], ["C", 0.5, 0.3333, 0.1305], ["C", 0.6667, 0.6667, 0.1305], ["C", 0.8333, 0.0, 0.1305], ["C", 0.6667, 0.1667, 0.1305], ["C", 0.8333, 0.5, 0.1305], ["C", 0.0, 0.8333, 0.1305], ["C", 0.0, 0.3333, 0.1305], ["Si", 0.1667, 0.6667, 0.174], ["Si", 0.3333, 0.0, 0.174], ["Si", 0.1667, 0.1667, 0.174], ["Si", 0.3333, 0.5, 0.174], ["Si", 0.5, 0.8333, 0.174], ["Si", 0.5, 0.3333, 0.174], ["Si", 0.6667, 0.6667, 0.174], ["Si", 0.8333, 0.0, 0.174], ["Si", 0.6667, 0.1667, 0.174], ["Si", 0.8333, 0.5, 0.174], ["Si", 0.0, 0.8333, 0.174], ["Si", 0.0, 0.3333, 0.174], ["C", 1.0, 0.5, 0.1883], ["C", 0.1667, 0.8333, 0.1883], ["C", 0.0, 0.0, 0.1883], ["C", 0.1667, 0.3333, 0.1883], ["C", 0.3333, 0.6667, 0.1883], ["C", 0.3333, 0.1667, 0.1883], ["C", 0.5, 0.5, 0.1883], ["C", 0.6667, 0.8333, 0.1883], ["C", 0.5, 1.0, 0.1883], ["C", 0.6667, 0.3333, 0.1883], ["C", 0.8333, 0.6667, 0.1883], ["C", 0.8333, 0.1667, 0.1883], ["Si", 1.0, 0.5, 0.232], ["Si", 0.1667, 0.8333, 0.232], ["Si", 0.0, 0.0, 0.232], ["Si", 0.1667, 0.3333, 0.232], ["Si", 0.3333, 0.6667, 0.232], ["Si", 0.3333, 0.1667, 0.232], ["Si", 0.5, 0.5, 0.232], ["Si", 0.6667, 0.8333, 0.232], ["Si", 0.5, 1.0, 0.232], ["Si", 0.6667, 0.3333, 0.232], ["Si", 0.8333, 0.6667, 0.232], ["Si", 0.8333, 0.1667, 0.232], ["C", 0.1667, 0.6667, 0.2465], ["C", 0.3333, 0.0, 0.2465], ["C", 0.1667, 0.1667, 0.2465], ["C", 0.3333, 0.5, 0.2465], ["C", 0.5, 0.8333, 0.2465], ["C", 0.5, 0.3333, 0.2465], ["C", 0.6667, 0.6667, 0.2465], ["C", 0.8333, 0.0, 0.2465], ["C", 0.6667, 0.1667, 0.2465], ["C", 0.8333, 0.5, 0.2465], ["C", 0.0, 0.8333, 0.2465], ["C", 0.0, 0.3333, 0.2465], ["H", 0.1667, 0.6667, 0.2711], ["H", 0.3333, 0.0, 0.2711], ["H", 0.1667, 0.1667, 0.2711], ["H", 0.3333, 0.5, 0.2711], ["H", 0.5, 0.8333, 0.2711], ["H", 0.5, 0.3333, 0.2711], ["H", 0.6667, 0.6667, 0.2711], ["H", 0.8333, 0.0, 0.2711], ["H", 0.6667, 0.1667, 0.2711], ["H", 0.8333, 0.5, 0.2711], ["H", 0.0, 0.8333, 0.2711], ["H", 0.0, 0.3333, 0.2711], ["O", 0.3322, 0.6571, 0.669], ["O", 0.8467, 0.7474, 0.9059], ["O", 0.8231, 0.1386, 0.6693], ["O", 0.5503, 0.7938, 0.7261], ["O", 0.8904, 0.5351, 0.7922], ["Sc", 0.2448, 0.3967, 0.7553], ["O", 0.8689, 0.0213, 0.7824], ["Sc", 0.5423, 0.1571, 0.8086], ["O", 0.6719, 0.3391, 0.9626], ["O", 0.6753, 0.8563, 0.9026], ["O", 0.4965, 0.0, 0.6688], ["O", 0.1461, 0.3084, 0.6691], ["O", 0.006, 0.6605, 0.7213], ["Ti", 0.0845, 0.6252, 0.8731], ["O", 0.3471, 0.1777, 0.668], ["O", 0.3998, 0.9824, 0.7822], ["Sc", 0.8374, 0.8665, 0.8729], ["Sc", 0.6373, 0.9674, 0.6941], ["Sc", 0.6562, 0.6833, 0.932], ["O", 0.2293, 0.578, 0.7355], ["O", 0.6435, 0.816, 0.6686], ["O", 0.1938, 0.2621, 0.8465], ["O", 0.0166, 0.0101, 0.961], ["Sc", 0.7006, 0.4844, 0.7686], ["O", 0.054, 0.7314, 0.8446], ["Sc", 0.1965, 0.0743, 0.8715], ["O", 0.91, 0.5152, 0.8931], ["Ti", 0.2443, 0.5444, 0.9321], ["Sc", 0.8861, 0.3547, 0.8183], ["O", 0.7293, 0.6788, 0.7837], ["Sc", 0.3965, 0.7978, 0.7587], ["O", 0.1976, 0.6703, 0.9104], ["O", 0.6648, 0.3394, 0.6698], ["O", 0.1378, 0.9697, 0.7198], ["O", 0.4142, 0.6123, 0.9129], ["O", 0.8303, 0.6872, 0.9625], ["Ti", 0.8854, 0.221, 0.754], ["Sc", 0.4899, 0.3405, 0.701], ["O", 0.0558, 0.244, 0.7351], ["O", 0.3666, 0.4901, 0.796], ["O", 0.1091, 0.8751, 0.788], ["Sc", 0.0503, 0.5604, 0.7611], ["O", 0.2902, 0.7449, 0.8514], ["Sc", 0.3163, 0.8788, 0.93], ["Sc", 0.251, 0.5614, 0.8229], ["O", 0.3278, 0.8549, 0.7213], ["O", 0.3251, 0.2434, 0.903], ["O", 0.5683, 0.8236, 0.7864], ["O", 0.7813, 0.0635, 0.7285], ["Sc", 0.4975, 0.811, 0.871], ["O", 0.5008, 0.9651, 0.9023], ["O", 0.8833, 0.3739, 0.7357], ["Sc", 0.3274, 0.0104, 0.6949], ["Sc", 0.1602, 0.1939, 0.9342], ["Sc", 0.9275, 0.7478, 0.8119], ["O", 0.6735, 0.8423, 0.8433], ["O", 0.4965, 0.9916, 0.9616], ["Sc", 0.6691, 0.9961, 0.9343], ["O", 0.4004, 0.4463, 0.7248], ["O", 0.1831, 0.3584, 0.9623], ["O", 0.0629, 0.4622, 0.8498], ["Sc", 0.2559, 0.8673, 0.8189], ["O", 0.1645, 0.376, 0.9054], ["O", 0.9968, 0.4891, 0.9604], ["O", 0.9922, 0.9806, 0.6694], ["O", 0.3255, 0.6766, 0.964], ["O", 0.2284, 0.6876, 0.7908], ["O", 0.0454, 0.3794, 0.785], ["O", 0.4151, 0.162, 0.7273], ["O", 0.5785, 0.5036, 0.9043], ["Sc", 0.728, 0.8481, 0.7554], ["O", 0.021, 0.0752, 0.8958], ["Sc", 0.0077, 0.2442, 0.876], ["O", 0.5046, 0.4977, 0.6681], ["O", 0.0086, 0.5054, 0.6696], ["Sc", 0.2536, 0.0423, 0.7596], ["Sc", 0.5073, 0.3307, 0.9349], ["O", 0.0032, 0.9562, 0.8392], ["Sc", 0.7051, 0.9965, 0.813], ["O", 0.5328, 0.3215, 0.7889], ["Sc", 0.3665, 0.3069, 0.8153], ["Sc", 0.0044, 0.8372, 0.9361], ["Sc", 0.9981, 0.1526, 0.6935], ["Sc", 0.0388, 0.1186, 0.8112], ["O", 0.1844, 0.9309, 0.9054], ["O", 0.8942, 0.1673, 0.8358], ["O", 0.6347, 0.2973, 0.9047], ["Sc", 0.1835, 0.6699, 0.6974], ["O", 0.213, 0.1955, 0.7807], ["O", 0.5166, 0.5028, 0.9623], ["O", 0.8154, 0.1909, 0.9005], ["O", 0.5146, 0.4331, 0.8466], ["O", 0.8418, 0.8163, 0.7227], ["Ti", 0.9779, 0.8196, 0.7008], ["Sc", 0.6378, 0.1541, 0.8768], ["Sc", 0.4651, 0.6206, 0.6972], ["O", 0.819, 0.1711, 0.961], ["O", 0.8537, 0.6636, 0.6699], ["Sc", 0.3838, 0.4436, 0.882], ["O", 0.3382, 0.0969, 0.8345], ["O", 0.3296, 0.182, 0.9615], ["Sc", 0.5868, 0.6405, 0.8223], ["O", 0.7396, 0.1919, 0.7881], ["O", 0.1651, 0.8288, 0.669], ["O", 0.1621, 0.8316, 0.9632], ["O", 0.5544, 0.0106, 0.8399], ["O", 0.7069, 0.3136, 0.843], ["Sc", 0.7064, 0.4824, 0.8723], ["O", 0.7698, 0.6666, 0.8458], ["Sc", 0.8312, 0.3559, 0.932], ["O", 0.4191, 0.6078, 0.8515], ["O", 0.662, 0.8383, 0.9629], ["O", 0.6782, 0.4679, 0.7244], ["Sc", 0.8352, 0.4768, 0.6976]]}, "definitions": "The barrier for holes is the channel's valence edge less the insulator's, and that for electrons is the insulator's conduction edge less the channel's. By our own rule, the glass's valence edge passes over one filled level for every 20 anions, which in oxides usually puts it 0.2 to 0.7 eV under the highest, and with nitrogen can put it further. Its conduction edge passes over up to as many empty levels that are spread over fewer than ten atoms.", "run_times": ["r²SCAN and HSE06 on the channel's crystal (8 atoms): 8 s on 16 vCPUs (Intel Xeon).", "melt, quench and vibrations of the glass with PET-MAD, 6 runs (107 atoms): 843 to 2,579 s each on 4 vCPUs (AMD EPYC, Intel Xeon).", "r²SCAN relaxation of the glass in the DFT code, 6 runs (107 atoms): 112 to 382 s each on 16 vCPUs (AMD EPYC, Intel Xeon).", "levels of the glass in the DFT code, once with HSE06 and twice with dielectric-dependent PBE0, 6 runs (107 atoms): 259 to 452 s each on 16 vCPUs (AMD EPYC, Intel Xeon).", "melt and quench of the insulator on the channel with PET-MAD, 10 runs (282 atoms): 855 to 9,969 s each on 16 vCPUs (AMD EPYC, Intel Xeon).", "r²SCAN relaxation of the stack in the DFT code, 10 runs (378 atoms): 198 to 500 s each on 16 vCPUs (AMD EPYC, Intel Xeon)."]}